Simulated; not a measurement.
{"formula": "C26H20B2Br2N4O4", "space_group": "P-1", "property": "orbital make-up of the electronic states", "method": {"name": "r²SCAN+rVV10, with Löwdin's projections of the states", "program": "our DFT code", "known_error": "In our tests on 61 crystals, our DFT code and VASP agreed within 0.05 eV on a centre and 1 point on a share nine times in ten, but another choice of orbitals often changes a share by 10 to 60% of itself, and typically moves a centre by 0.1 eV, or by 0.3 for an early metal's d and 0.7 for a metal's p."}, "notes": ["Our DFT code projects the states on free atoms' orbitals, made orthogonal by Löwdin's method, and our own script averages over energy, so counts and shares are approximate.", "A shell's centre is the mean energy of the middle 80% of its filled states, over all its element's atoms, and its marks are the means around their 10% and 90% points. Its count includes its share of the bonds, so a formally empty shell has one too.", "What a shell has below the lowest energy that is counted, as in the 2s bands of N, O and F, is left out, so its count can be short.", "Energies are from the valence-band top, and states are counted down to −12 eV. A shell may have gaps between its marks, so its centre is a mean and needn't be a level. Weight in a distant band can pull a mark far out, and the centre too.", "The shares of the highest filled and the lowest empty state are means over any states that are degenerate with them. Those within 0.3 eV can differ, since a flatter band nearby can outweigh that state.", "The rest of the states lies in shells that aren't named, such as most elements' outer s, or in no orbital, as between the atoms.", "These states are calculated without spin–orbit coupling, which would split Br 4p."], "caution": "The crystal's structure or ground state is in some doubt; see the notes after the results.", "values": {"filled_shells": {"C 2p": {"electrons_per_atom": 2.8, "centre_eV": -4.7, "lower_mark_eV": -9.5, "upper_mark_eV": -0.8}, "H 1s": {"electrons_per_atom": 0.6, "centre_eV": -5.73, "lower_mark_eV": -9.4, "upper_mark_eV": -2.8}, "B 2p": {"electrons_per_atom": 1.3, "centre_eV": -4.37, "lower_mark_eV": -7.7, "upper_mark_eV": -2.0}, "O 2p": {"electrons_per_atom": 4.9, "centre_eV": -3.69, "lower_mark_eV": -7.7, "upper_mark_eV": -1.5}, "N 2p": {"electrons_per_atom": 3.5, "centre_eV": -4.37, "lower_mark_eV": -9.7, "upper_mark_eV": -1.0}, "Br 4p": {"electrons_per_atom": 5.1, "centre_eV": -2.18, "lower_mark_eV": -5.2, "upper_mark_eV": -0.6}}, "shares_within_0.3_eV_of_the_valence_band_top_percent": {"C 2p": 70, "Br 4p": 22, "N 2p": 5, "O 2p": 3, "the rest": 1}, "shares_within_0.3_eV_of_the_conduction_band_bottom_percent": {"C 2p": 52, "N 2p": 44, "O 2p": 1, "the rest": 2}, "shares_of_the_highest_filled_state_percent": {"C 2p": 72, "Br 4p": 16, "N 2p": 9, "O 2p": 2, "the rest": 1}, "shares_of_the_lowest_empty_state_percent": {"C 2p": 53, "N 2p": 43, "O 2p": 2, "the rest": 2}}, "structure": {"cell": {"a": 6.681, "b": 9.455, "c": 10.499, "alpha": 113.14, "beta": 92.11, "gamma": 98.19}, "sites": [["C", "2i", 0.0058, 0.1953, 0.12], ["C", "2i", 0.0512, 0.7324, 0.7473], ["C", "2i", 0.0788, 0.0282, 0.5572], ["C", "2i", 0.0874, 0.7728, 0.3207], ["C", "2i", 0.103, 0.6372, 0.201], ["C", "2i", 0.1367, 0.8418, 0.9929], ["C", "2i", 0.2446, 0.697, 0.7243], ["C", "2i", 0.2474, 0.831, 0.4353], ["C", "2i", 0.2689, 0.5662, 0.1932], ["C", "2i", 0.3331, 0.8072, 0.9756], ["C", "2i", 0.3833, 0.7347, 0.8395], ["C", "2i", 0.4167, 0.7531, 0.4233], ["C", "2i", 0.4273, 0.6255, 0.305], ["H", "2i", 0.0195, 0.4061, 0.8826], ["H", "2i", 0.0932, 0.8989, 0.097], ["H", "2i", 0.1571, 0.1685, 0.1037], ["H", "2i", 0.2829, 0.4634, 0.1014], ["H", "2i", 0.2859, 0.6419, 0.6195], ["H", "2i", 0.2534, 0.1952, 0.8283], ["H", "2i", 0.443, 0.0209, 0.6939], ["H", "2i", 0.4418, 0.4326, 0.7057], ["H", "2i", 0.4656, 0.2009, 0.4901], ["H", "2i", 0.4646, 0.2914, 0.1779], ["B", "2i", 0.4893, 0.8494, 0.1056], ["O", "2i", 0.3424, 0.221, 0.9137], ["O", "2i", 0.4474, 0.9521, 0.2311], ["N", "2i", 0.071, 0.1548, 0.6735], ["N", "2i", 0.2396, 0.9566, 0.5504], ["Br", "2i", 0.146, 0.3225, 0.4078]], "relaxed_in": "r²SCAN+rVV10", "starting_structure": "a measured one from the Crystallography Open Database"}, "ground_state": {"method": "r²SCAN+rVV10", "program": "our DFT code", "energy_above_hull_meV_per_atom": 272, "magnetic_order": "none"}, "notes_on_the_results": {"notes": ["The remaining notes are on the crystal's structure and ground state.", "Its volume ends 8% smaller than in the measured structure from which it began. The calculation leaves out thermal and zero-point expansion.", "In our tests on crystals of molecules, so narrow a gap in r²SCAN+rVV10 was typically 25 to 40% narrower than HSE06's, which may itself be too narrow."]}, "run_times": {"this_property": ["Our DFT code, r²SCAN+rVV10 single point with density of states (58 atoms, 36 k-points, 378-point k-mesh for the density of states): 2.3 min on 16 vCPUs (AMD EPYC)."]}}